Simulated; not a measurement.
{"material": "amorphous As₁₆Se₇₈Te₆", "family": "selector and phase-change alloys", "design": {"base": "Se", "second": "As", "second_percent": 16, "third": "Te", "third_percent": 6, "fourth": null, "fourth_percent": 0}, "nominal_atomic_percent": {"As": 16.0, "Se": 78.0, "Te": 6.0}, "method": "One cell of this glass, which learned potentials quenched from the melt and DFT then relaxed. One cell's values scatter about the glass's. The melts were cooled under a load, which was chosen to bring six trial glasses near their measured densities. So fast a quench leaves more disorder than a real glass has, and the composition may really crystallise or unmix. VASP then calculated the cells in r²SCAN+rVV10 at one k-point, without spin. A cell counts as relaxed if no force is over 0.15 eV/Å. A learned potential proposes how the ions follow a strain or a field, and directions in which it slides are pinned. That can leave one cell's modulus a fifth too high. The moduli are Voigt's averages, an upper bound. Neighbours are counted within 0.4 Å of the sum of their covalent radii but not across four-membered rings, and their means are over the atoms. The mean bond length averages each kind of bond's median. The formation energy is from the elements' crystals and molecules, whose runs had their own cutoff and k-meshes, with no correction. The electrons' responses are plain r²SCAN's. The spectrum is of independent electrons on a finer mesh, with the empty bands raised by HSE06's shift. Tauc's line is fitted where α is 100,000 to 400,000 per cm. The index is at 1550 nm, from that spectrum alone. The index leaves out the defects' absorption, below the Tauc gap or under 0.25 eV in r²SCAN. A nearly gapless cell's index can be a fifth from the others'.", "check_against_measurements": {"summary": "Against measurements on chalcogenide films and glasses, this method's mean error, and its root-mean-square error in a change, were: density 3% low and 4% (32 cases, and 1 with no value); Young's modulus 14% low and 20% (32 cases); index 7% high and 11% (18 cases); dielectric constant κ 4% high and 24% (8 cases, and 2 with no value); Tauc gap 22% low and 29% (27 cases). Over amorphous materials of all sorts, they were 1% high and 2% for 50 bond lengths, and 1% high and 13% for 53 coordination numbers. Between like materials the Tauc gap did no better than predicting no change. There were too few cases to judge dielectric constant κ. No formation energy or thermal conductivity was compared.", "properties": {"density": {"bar": "met", "least_change_taken_as_resolved": "10%"}, "Young's modulus": {"bar": "missed, with an error in a change of 20%, against a bar of 13% and 44% for predicting no change", "least_change_taken_as_resolved": "22%"}, "refractive index": {"bar": "missed, with an error in a change of 11%, against a bar of 3.5% and 22% for predicting no change", "least_change_taken_as_resolved": "13%"}, "mean bond length": {"bar": "missed, with an error in a change of 2.7% among films, against a bar of 2% and 22% for predicting no change", "least_change_taken_as_resolved": "4%"}, "mean coordination number": {"bar": "missed, with an error in a change of 13% (15% among films), against a bar of 10% and 69% for predicting no change", "least_change_taken_as_resolved": "17%"}}, "failed": {"Tauc gap, between like materials": "an error in a change of 29%, against a bar of 9% and 24% for predicting no change"}}, "atoms_in_the_cell": {"As": 16, "Se": 78, "Te": 6}, "density_g_per_cm3": 4.43, "youngs_modulus_gpa": 13.494, "mean_coordination": 2.2, "mean_bond_length_angstrom": 2.423, "formation_energy_ev_per_atom": 0.053, "bulk_modulus_gpa": 11.839, "shear_modulus_gpa": 5.15, "failures": [], "structure_from_the_learned_potential": {"cubic_cell_side_angstrom": 14.448, "positions_angstrom": {"As": [[9.268, 10.132, 4.66], [1.238, 10.756, 7.962], [8.08, 7.408, 1.885], [11.274, 8.744, 2.767], [0.342, 8.783, 0.369], [8.61, 6.314, 10.182], [7.133, 13.663, 13.997], [11.737, 10.791, 8.776], [6.433, 12.261, 3.46], [2.549, 7.794, 11.953], [9.874, 1.515, 0.644], [8.658, 9.691, 10.512], [1.189, 13.113, 1.756], [3.523, 13.695, 7.415], [5.047, 7.248, 3.465], [1.245, 1.765, 3.62]], "Se": [[9.988, 13.956, 8.931], [13.147, 12.331, 9.986], [13.765, 3.296, 6.18], [11.839, 12.879, 3.007], [0.553, 2.443, 10.666], [11.972, 14.438, 6.342], [5.714, 8.438, 13.443], [2.571, 6.401, 5.738], [6.342, 13.592, 10.188], [10.212, 5.175, 14.365], [11.623, 4.201, 5.974], [9.553, 10.444, 2.258], [13.438, 1.342, 7.493], [9.692, 4.028, 12.352], [0.353, 13.912, 12.684], [0.236, 6.585, 5.8], [13.522, 6.713, 0.347], [2.944, 11.553, 2.572], [3.69, 0.141, 5.149], [9.278, 12.46, 5.466], [11.975, 4.218, 9.404], [3.03, 4.152, 5.138], [9.021, 0.41, 13.084], [3.056, 6.996, 9.745], [1.217, 13.101, 7.358], [4.632, 4.387, 7.789], [8.708, 1.919, 5.945], [8.124, 0.682, 9.641], [7.761, 2.224, 1.557], [1.378, 1.673, 12.657], [13.621, 10.329, 1.742], [11.649, 7.466, 7.756], [11.813, 12.004, 13.828], [8.521, 7.844, 12.117], [1.842, 12.618, 13.927], [2.284, 0.813, 1.672], [6.059, 5.003, 6.024], [6.408, 10.137, 6.527], [5.907, 10.512, 12.408], [11.051, 9.525, 10.71], [4.937, 12.75, 1.742], [8.198, 5.335, 7.05], [6.652, 5.575, 2.725], [4.302, 8.913, 9.101], [3.443, 7.289, 1.602], [7.906, 11.504, 13.222], [6.634, 1.914, 4.924], [13.363, 9.128, 7.996], [2.99, 1.223, 8.679], [6.306, 5.481, 10.604], [10.713, 3.616, 3.891], [8.059, 8.155, 8.731], [12.725, 3.184, 11.298], [6.648, 4.601, 14.372], [3.471, 4.099, 12.585], [0.261, 8.149, 11.293], [9.642, 7.057, 3.658], [2.351, 9.589, 6.228], [2.998, 10.747, 9.671], [4.892, 11.134, 4.993], [5.527, 14.278, 12.281], [13.414, 13.412, 4.641], [13.945, 9.788, 12.788], [14.312, 7.639, 3.775], [8.974, 0.33, 2.499], [6.561, 9.007, 2.889], [13.369, 1.735, 2.864], [11.615, 9.692, 4.968], [1.867, 3.984, 3.027], [11.981, 5.078, 2.558], [13.303, 3.449, 1.298], [4.571, 3.491, 0.112], [5.996, 14.085, 5.271], [8.328, 3.141, 7.937], [3.946, 9.215, 0.454], [5.15, 2.203, 8.609], [11.669, 6.623, 9.947], [1.761, 5.683, 12.863]], "Te": [[11.24, 13.248, 11.529], [12.652, 14.011, 0.749], [8.013, 11.865, 7.633], [11.269, 7.458, 13.744], [7.127, 3.535, 11.945], [0.69, 10.15, 4.173]]}}, "structure_relaxed_by_dft": {"cubic_cell_side_angstrom": 14.495, "positions_angstrom": {"As": [[9.442, 9.923, 4.399], [1.208, 11.022, 7.984], [8.667, 7.567, 2.275], [12.172, 8.629, 3.06], [0.154, 8.606, 0.25], [8.332, 6.512, 10.371], [7.077, 13.966, 14.014], [11.854, 10.52, 8.49], [6.534, 12.403, 3.215], [2.401, 7.889, 11.958], [9.865, 1.73, 0.705], [8.644, 9.86, 10.422], [0.992, 13.134, 1.732], [3.62, 13.751, 7.12], [5.258, 7.725, 3.309], [0.86, 1.696, 3.689]], "Se": [[10.028, 13.599, 8.864], [13.176, 11.965, 9.96], [13.648, 3.201, 6.241], [11.614, 12.996, 2.699], [0.8, 2.35, 10.563], [11.909, 14.313, 6.163], [5.475, 8.739, 13.264], [3.023, 6.146, 5.6], [6.365, 13.506, 10.207], [9.665, 5.686, 14.366], [11.517, 4.134, 6.282], [10.033, 9.667, 1.967], [13.383, 1.128, 7.365], [9.871, 4.256, 12.424], [0.347, 13.861, 12.574], [0.744, 6.522, 6.096], [13.191, 6.753, 0.444], [2.961, 11.786, 2.525], [3.9, 0.221, 4.951], [8.878, 12.905, 5.374], [11.925, 3.612, 9.623], [3.104, 3.848, 5.092], [9.126, 0.501, 13.221], [3.261, 7.487, 9.733], [1.297, 13.182, 6.925], [4.784, 4.298, 7.919], [8.867, 1.96, 6.232], [8.368, 0.361, 9.85], [7.789, 2.403, 1.714], [1.579, 1.48, 12.531], [13.701, 10.13, 1.945], [12.272, 7.046, 7.361], [11.903, 11.888, 13.861], [8.479, 8.241, 12.239], [1.719, 12.591, 13.964], [1.921, 0.839, 1.694], [6.389, 4.941, 6.337], [6.608, 9.906, 6.036], [5.876, 10.792, 12.27], [10.918, 9.109, 10.169], [4.83, 13.055, 1.683], [8.37, 5.246, 7.639], [6.339, 5.554, 2.813], [4.291, 9.599, 9.508], [3.456, 7.706, 1.652], [7.801, 11.755, 13.353], [6.768, 1.928, 5.237], [13.593, 8.857, 8.035], [3.058, 1.168, 8.518], [6.356, 5.493, 11.223], [10.503, 3.877, 4.139], [7.389, 8.27, 8.999], [13.268, 3.343, 11.485], [6.296, 5.189, 0.507], [3.634, 4.121, 12.686], [0.036, 7.834, 11.452], [9.252, 7.439, 4.598], [2.662, 9.696, 6.562], [2.633, 11.213, 9.943], [5.08, 11.111, 4.706], [5.607, 0.076, 12.144], [13.261, 13.365, 4.335], [13.761, 9.695, 12.738], [0.223, 7.661, 4.131], [9.019, 0.486, 2.556], [6.817, 9.116, 2.117], [13.043, 1.826, 2.81], [11.796, 10.081, 4.958], [1.658, 3.888, 3.164], [11.81, 5.306, 2.882], [13.11, 3.727, 1.5], [4.342, 3.788, 0.368], [6.3, 14.033, 5.22], [8.443, 2.915, 8.346], [3.921, 9.609, 0.431], [5.195, 2.102, 8.767], [11.492, 5.944, 9.373], [1.798, 5.638, 12.625]], "Te": [[11.208, 12.804, 11.412], [12.685, 14.047, 0.534], [8.038, 11.657, 7.405], [11.066, 7.641, 13.509], [7.575, 3.3, 11.952], [1.12, 10.13, 4.579]]}}, "run_times": ["melt and quench on a learned NEP in LAMMPS, and an anneal on PET-MAD-S 1.6, 6 runs (100 atoms): 822 to 1,142 s each on 4 vCPUs (AMD EPYC, Intel Xeon).", "r²SCAN+rVV10 relaxation in VASP, 6 runs (100 atoms): 973 to 2,792 s each on 16 vCPUs (AMD EPYC, Intel Xeon).", "r²SCAN response to a field in VASP (100 atoms): 1,213 s on 16 vCPUs (Intel Xeon).", "r²SCAN+rVV10 force constants in VASP (100 atoms): 662 s on 16 vCPUs (AMD EPYC).", "r²SCAN+rVV10 elastic constants in VASP, 5 runs (100 atoms): 999 to 1,402 s each on 16 vCPUs (AMD EPYC, Intel Xeon).", "HSE06 levels in VASP, 3 runs (100 atoms): 263 to 316 s each on 16 vCPUs (AMD EPYC, Intel Xeon).", "r²SCAN optical spectrum in VASP, 3 runs (100 atoms): 518 to 651 s each on 16 vCPUs (AMD EPYC).", "r²SCAN response to a field in VASP, with no result, 2 runs: 87 to 88 s each on 16 vCPUs (AMD EPYC, Intel Xeon)."]}